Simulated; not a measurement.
{"formula": "Sr2Ge2Se5", "space_group": "P2_1/c", "property": "point defect", "of": {"defect": "S on Se's site", "site": ["Se", "4e", 0.3224, 0.5079, 0.286]}, "method": {"name": "HSE06 supercell at one k-point, with the atoms held where r²SCAN+rVV10 left them after a search in PBEsol, and corrected for its size", "program": "VASP 6.6.1, with our DFT code for the band gap and the permittivities, and pydefect 0.10.1 for the correction"}, "notes": ["An electron that might trap itself beside it wasn't sought. Only the nearest neighbours are listed, so longer bonds may be left out.", "The remaining notes are on the crystal's structure and ground state.", "The gap in r²SCAN+rVV10 is typically 20 to 30% too narrow, by our tests."], "caution": "Some of these results are doubtful; see the notes after them.", "structure": {"cell": {"a": 8.451, "b": 12.29, "c": 12.094, "beta": 130.58}, "sites": [["Sr", "4e", 0.0142, 0.1625, 0.4685], ["Sr", "4e", 0.4597, 0.6971, 0.5211], ["Ge", "4e", 0.1589, 0.0507, 0.1638], ["Ge", "4e", 0.4861, 0.0195, 0.6879], ["Se", "4e", 0.0656, 0.2056, 0.2214], ["Se", "4e", 0.0996, 0.0887, 0.9406], ["Se", "4e", 0.253, 0.5575, 0.9575], ["Se", "4e", 0.3224, 0.5079, 0.286], ["Se", "4e", 0.4776, 0.7125, 0.7928]], "relaxed_in": "r²SCAN+rVV10", "starting_structure": "a calculated one from the Materials Project"}, "values": {"host_band_gap_eV": 2.15, "stable_charges": null, "transition_levels": [{"charges": "+2/0", "above_valence_band_eV": null, "below_conduction_band_eV": null}]}, "ground_state": {"method": "r²SCAN+rVV10", "program": "our DFT code", "energy_above_hull_meV_per_atom": 0, "magnetic_order": "none"}, "notes_on_the_results": {"notes": ["Charges from +2 to −4 were calculated, in a supercell of 72 atoms whose images lie 12.1 Å apart. There, at one mean-value k-point, away from Γ, VASP relaxed 27 defect structures with PBEsol, and then, with r²SCAN+rVV10, the best at each charge that the defect held. A relaxation stops, often at its first step in the second functional, once it is predicted to gain under 4 meV more in the first or 8 meV in the second, and that gain is counted. One that runs out of steps may have up to 50 meV left. The size correction (after Kumagai and Oba) uses a static permittivity of 11.5 to 15.6 by axis. Of three sites it is on the one that is lowest at a charge of 0, by 0.03 and 0.09 eV in PBEsol. Its other charges were started only there, and on another site its levels may differ. Of the five sites that Se has, only three were calculated.", "VASP then ran HSE06 on four of the defect's structures and on the perfect cell, with the atoms held. Those are the states that were stable in r²SCAN or might become so, and the hybrid hasn't tested any other charge. The valence-band top is the perfect cell's highest level, moved by r²SCAN's step from its k-point to the true top, and the gap of 2.1 eV is HSE06's by our DFT code.", "The study in r²SCAN has these doubts. At a charge of +1 no opposite charge draws the hole, and the perfect crystal may trap one about as deeply, as it did in about half of our other such cases. So that charge's energy and levels aren't settled. Whether a charge more positive than 0 is stable isn't known, since that turns on an energy that this method can't give. The hybrid ran only on its structures, so a level beside a charge of +1 isn't settled here either.", "As the Fermi level rises through the gap, the defect's charge seems to go from +2 to 0. (+2/0) isn't settled, and came out 0.19 eV above the valence-band top and 1.95 eV below the conduction-band bottom. It takes more than one electron at once (negative U), and there the charge +1 lies 0.24 eV higher. No negative state was found to be stable in the gap (though the crossing (0/−1) lies only 0.28 eV inside the conduction band).", "Counting from the valence-band top, the study from r²SCAN+rVV10's energies, in the same gap, has (+2/+1) at 0.10 eV; (+1/0) at 0.13 eV. That study's energy at a charge of +1 isn't plain r²SCAN's, whose self-interaction tends to spread a carrier. The trapped hole's energy is taken from its orbital, as calculated in the same structure without that carrier. Not all of that study's levels are settled.", "At a charge of 0, it has 1 Ge at 2.23 Å, where Se had 1 Ge at 2.36 Å. At a charge of +2, it has 1 Se at 2.23 Å, where Se had 1 Ge at 2.36 Å (of which 1 Ge is now 4.31 Å away), and lies 0.8 Å off the site, and 2 Ge atoms have moved 0.9 to 1.1 Å off their sites.", "That near the valence-band top, and at so high a charge, (+2/0) may not lie in the gap at all, given the error of the correction for the cell's size."], "on_the_method": {"known_error": "This sort of defect wasn't checked systematically, but donors' levels deeper than 0.1 eV were 0.3 eV from measured ones on average, and anion vacancies' 0.5 eV."}}, "run_times": {"this_property": ["Our DFT code, r²SCAN single point (36 atoms, 12 k-points): 48 s on 4 vCPUs (AMD EPYC).", "Our DFT code, r²SCAN single point (36 atoms, 54 k-points): 38 s on 16 vCPUs (AMD EPYC).", "Our DFT code, r²SCAN single point with band energies, 3 runs (36 atoms, 12 k-points): from 33 s (bands at 29 k-points) to 57 s (bands at 54 k-points) on 16 vCPUs (AMD EPYC), summing to 2.0 min.", "Our DFT code, HSE06 single point with band energies (36 atoms, 8 k-points, bands at 2 k-points): 6.0 min on 32 vCPUs (AMD EPYC).", "Our DFT code, r²SCAN single point with band energies (36 atoms, 24 k-points, bands at 4 k-points): 19 s on 16 vCPUs (AMD EPYC).", "Our DFT code, r²SCAN DFPT Γ-point phonons, permittivity and Born charges with their ground state (36 atoms, 24 k-points, further k-points of its own for the field's response): 7.3 min on 16 vCPUs (AMD EPYC).", "pydefect, finite-size charge corrections, 39 runs: 2 to 3 s each on 4 vCPUs (AMD EPYC), summing to 95 s.", "Its runs, timed or not, include those on the perfect crystal, and the semilocal search for the defect's structures."]}}